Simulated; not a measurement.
{"formula": "W2Mn3Fe", "space_group": "P6_3/mmc", "property": "relaxed structure and formation energy", "method": {"name": "r²SCAN", "program": "dft", "known_error": "On magnetic metals in our tests, it missed measured formation enthalpies by 0.08 eV per atom and volumes by 2% on average. Its competing phases and elements may have used any of our builds. Put on one zero, their energies agreed within 0.13 meV per atom in nine of ten, but about one magnetic run in fifty ended in another state."}, "notes": ["A learned potential took the relaxation's first steps, and DFT finished it. No distortion of lower symmetry was looked for, except any that an order of spins or orbitals brings, so the crystal may be unstable against one.", "The values with spin–orbit coupling rest on a further run, with no atom moved and the spins started along c. All the others leave it out.", "The hull is built from a list of measured and predicted phases of these elements, in the same method. Most of those were relaxed by a learned potential and then loosely by DFT, which in a few left the potential's cell as it was.", "In our tests the cohesive energies of 22 transition metals missed by 0.4 eV per atom on average, and a compound carries its elements' errors in proportion.", "The states at the Fermi level are averaged over about 0.1 eV.", "The formation energy is relative to bcc W, antiferromagnetic δ-Mn (lower in r²SCAN than its usual form) and ferromagnetic bcc Fe.", "Our list of phases has no other structure of this formula, so none was compared.", "r²SCAN puts the magnetic metals Cr, Fe and Co too low in energy beside many of their compounds, so one that has been made can seem unstable, most of all where that element is among its competing phases. In our tests, the formation energies of CoSb, Co₂P, Zr₂Co, HfCo₂, FeGe, FeSi and Cr₃Si lay about 0.1 to 0.2 eV per atom above measured ones, but those of Pt's alloys with Cr or Fe (CrPt₃, FePt, FePt₃ and Fe₃Pt) lay about as far below.", "A non-collinear magnetic order, of which none was calculated, may be lower.", "r²SCAN can give a metal moments that are too large, or that the real one lacks, and can choose the wrong order."], "caution": "Some of these results are doubtful; see the notes after them.", "values": {"formation_energy_eV_per_atom": 0.118, "energy_above_hull_meV_per_atom": 118, "cohesive_energy_eV_per_atom": 4.93, "band_gap_eV": 0.0, "states_at_fermi_level_per_eV_per_atom": 0.58, "unenhanced_sommerfeld_coefficient_mJ_per_K2_per_mol_of_atoms": 1.36, "density_g_per_cm3": 12.53, "volume_Å3_per_atom": 12.99, "magnetic_order": "antiferromagnetic", "kind_of_order_is_decided_in_this_method": false, "net_moment_μB_per_formula_unit": 0.0, "formation_energy_with_spin_orbit_eV_per_atom": 0.125, "band_gap_with_spin_orbit_eV": 0.0, "states_at_fermi_level_with_spin_orbit_per_eV_per_atom": 0.61, "dimensions_of_bonding": 3, "is_polar": false, "nearest_neighbours_Å": {"Mn–Mn": 2.35, "Mn–Fe": 2.41, "W–Mn": 2.8}, "neighbours": {"W": "9 Mn (6 at 2.80 and 3 at 2.81 Å), 3 Fe at 2.81 Å and 4 W (1 at 2.90 and 3 at 2.95 Å)", "Mn": "4 Mn (2 at 2.35 and 2 at 2.44 Å), 2 Fe at 2.41 Å and 6 W (4 at 2.80 and 2 at 2.81 Å) [icosahedron]", "Fe": "6 Mn at 2.41 Å and 6 W at 2.81 Å [icosahedron]"}, "shortest_distances_of_other_pairs_Å": {"Fe–Fe": 3.92}, "lowest_mixture_of_other_formulas": [{"formula": "Mn", "share_of_atoms": 0.5}, {"formula": "W", "share_of_atoms": 0.333}, {"formula": "Fe", "share_of_atoms": 0.167}], "energy_above_that_mixture_meV_per_atom": 118}, "structure": {"cell": {"a": 4.795, "c": 7.83}, "sites": [["W", "4f", "1/3", "2/3", 0.0647], ["Mn", "6h", 0.8301, 0.6602, 0.25], ["Fe", "2a", 0, 0, 0]], "relaxed_in": "r²SCAN", "before_relaxation": {"source": "a calculated one from the Open Quantum Materials Database", "space_group": "P6_3/mmc", "cell": {"a": 4.658, "c": 7.769}, "sites": [["W", "4f", "1/3", "2/3", 0.0662], ["Mn", "6h", 0.8267, 0.6534, 0.25], ["Fe", "2a", 0, 0, 0]]}}, "notes_on_the_results": {"notes": ["The relaxed crystal is itself among the listed phases, one from OQMD.", "The magnetic order is undecided, since the lowest states are too close to rank with confidence.", "In its magnetic order, a distortion strains the crystal by up to 0.9% and shifts atoms by up to 0.09 Å, which is averaged out in the structure that is given."]}, "run_times": {"relaxation_and_ground_state": ["The learned potential PET-OMat, first guess at the structure, which DFT may not use (12 atoms): 10 s on 4 vCPUs (AMD EPYC).", "r²SCAN single point, 9 runs (12 atoms): from 10 s (320 k-points, light settings) to 31 s (320 k-points, spin-polarised, light settings) on 4 vCPUs (AMD EPYC), summing to 3.0 min.", "r²SCAN single point, 35 runs (spin-polarised): from 11 s (12 atoms, 320 k-points, light settings) to 75 s (24 atoms, 160 k-points, light settings) on 16 vCPUs (AMD EPYC), summing to 15 min.", "r²SCAN relaxation (12 atoms, 320 k-points, spin-polarised, 7 steps): 2.2 min on 16 vCPUs (AMD EPYC).", "r²SCAN relaxation, 12 runs: from 9 s (12 atoms, 320 k-points, 6 steps) to 1.9 min (24 atoms, 128 k-points, spin-polarised, 8 steps) on 16 vCPUs, summing to 10 min.", "r²SCAN single point (12 atoms, 320 k-points, spin-polarised, light settings): 47 s on 4 vCPUs (AMD EPYC).", "r²SCAN single point with band energies (24 atoms, 300 k-points, bands at 224 k-points, spin-polarised): 2.5 min on 16 vCPUs (AMD EPYC).", "r²SCAN single point with density of states (24 atoms, 72 k-points, 576-point k-mesh for the density of states, spin-polarised): 58 s on 16 vCPUs (AMD EPYC).", "r²SCAN+SOC single point with density of states (24 atoms, 72 k-points, 576-point k-mesh for the density of states): 4.8 min on 16 vCPUs (AMD EPYC).", "Together these used 9.7 vCPU-hours."]}}